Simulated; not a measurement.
{"formula": "Gd6WO12", "space_group": "R-3", "property": "lattice thermal conductivity", "of": {"temperature_K": 600}, "method": {"name": "the phonons' Boltzmann equation with three-phonon, four-phonon and isotope scattering but none by spins, and wave-like tunnelling between branches, on forces from r²SCAN", "program": "The DFT code, phono3py 4.13 and FourPhonon 1.3, with our own scripts for the force constants", "known_error": "In our test of r²SCAN near 300 K on 7 crystals with such strongly damped phonons, it was typically a factor of 1.4 from the measured value, and mostly too low. None of those was a metal or a magnet, or held hydrogen."}, "notes": ["The crystal is taken as perfectly ordered, and any mixing of its elements on one kind of site, as in a solid solution, would usually lower the conductivity, and greatly if their masses differ widely.", "The conductivity is a mean over directions, for the perfect lattice as it is at 0 K, whether or not that survives to this temperature.", "The force constants were fitted to the forces in 74 randomly displaced supercells, with Born charges found by perturbation theory with PBEsol+U, on the crystal as relaxed in that, with a U of 6.2 eV on W.", "The forces are those of the antiferromagnetic state that was calculated, at 0 K. Heat that the spins carry is left out, and so is their scattering of phonons. That scattering would lower the lattice's part, above all where the spins are disordered. In our test at 300 K, MnF₂, MnO and MnTe, and NiO and Fe₂O₃ with a U, came out at 0.7 to 1.4 times their measured conductivities, but Cr₂O₃ at 3.4 times.", "The strongest bonds set the cubic forces' share, which says little of a loosely held atom.", "The carriers' medians are weighted by the heat that each mode carries, and that of the free path needn't be the product of the other two. These medians follow whichever modes still carry the heat, so more scattering can raise them.", "Branches are counted from the lowest at each wavevector.", "The phonons' mesh has 375 wavevectors, and a listed mode's share of the heat is that of all its equivalent wavevectors together. The modes nearest Γ also stand for the longer waves that the mesh misses, so their shares, and those of the lowest frequencies, depend on the mesh.", "Tunnelling between branches is in the conductivity, and is left out of the shares of the heat and of the medians.", "The grains' walls are taken to scatter every phonon. The values by axis within one grain have the bulk crystal's tunnelling.", "The heat capacity and the diffusivity too are the vibrations' alone.", "Wavevectors q are in the reciprocal axes of the conventional cell.", "The values leave out spin–orbit coupling.", "The remaining notes are on the crystal's structure and ground state.", "In a wide-gap oxide of Ti, V, Nb, Ta, Mo or W, the gap in r²SCAN is typically 0 to 15% below the measured edge of absorption, by our tests.", "With spin–orbit coupling a gap in r²SCAN is usually too narrow, so it needn't be nearer the real one than the gap without.", "r²SCAN can choose the wrong magnetic order, or give one to a crystal that really has none."], "caution": "Some of these results are doubtful; see the notes after them.", "values": {"conductivity_W_per_m_K": 2.2, "conductivity_by_axis_W_per_m_K": {"a": 2.1, "b": 2.1, "c": 2.5}, "isotopically_pure_conductivity_W_per_m_K": 2.2, "conductivity_in_100_nm_grains_W_per_m_K": 1.9, "conductivity_by_axis_within_one_100_nm_grain_W_per_m_K": {"a": 1.8, "b": 1.8, "c": 2.1}, "frequency_below_which_heat_is_carried_in_100_nm_grains_cm-1": {"50%": 57, "90%": 284}, "percent_of_heat_by_the_lowest_three_branches_in_100_nm_grains": 68, "lattice_thermal_diffusivity_mm2_per_s": 0.81, "isochoric_heat_capacity_MJ_per_m3_K": 2.77, "heat_carriers": {"median_free_path_nm": 18, "median_speed_km_per_s": 2.7, "median_lifetime_ps": 6.2, "percent_of_heat_capacity_that_carries_half_the_heat": 0.44}, "frequency_below_which_heat_is_carried_cm-1": {"50%": 49, "90%": 168}, "percent_of_heat_by_frequency_cm-1": {"0 to 50": 50, "50 to 100": 30, "100 to 150": 9, "150 to 200": 2, "200 to 250": 1, "250 to 300": 1, "300 to 350": 1, "350 to 400": 2, "over 400": 4}, "percent_of_heat_by_branch": {"1": 22, "2": 32, "3": 21, "4": 2, "5": 2, "6": 1, "7 to 57": 21}, "modes_that_carry_the_most_heat": [{"branch": 2, "at": "q = (1/5, 0, 0)", "equivalent_wavevectors": 6, "frequency_cm-1": 23, "speed_km_per_s": 2.9, "lifetime_ps": 45, "percent_of_heat": 10.1}, {"branch": 3, "at": "q = (1/5, 0, 0)", "equivalent_wavevectors": 6, "frequency_cm-1": 41, "speed_km_per_s": 5.1, "lifetime_ps": 7.3, "percent_of_heat": 5.4}, {"branch": 3, "at": "q = (0, 1/5, 1/5)", "equivalent_wavevectors": 6, "frequency_cm-1": 57, "speed_km_per_s": 5.1, "lifetime_ps": 7.0, "percent_of_heat": 4.4}, {"branch": 3, "at": "q = (1/5, 0, 1/5)", "equivalent_wavevectors": 6, "frequency_cm-1": 55, "speed_km_per_s": 4.8, "lifetime_ps": 6.2, "percent_of_heat": 3.4}, {"branch": 3, "at": "q = (0, 0, 1/5)", "equivalent_wavevectors": 2, "frequency_cm-1": 39, "speed_km_per_s": 5.5, "lifetime_ps": 12, "percent_of_heat": 3.3}, {"branch": 1, "at": "q = (0, 0, 1/5)", "equivalent_wavevectors": 2, "frequency_cm-1": 21, "speed_km_per_s": 2.9, "lifetime_ps": 39, "percent_of_heat": 3.1}, {"branch": 2, "at": "q = (0, 0, 1/5)", "equivalent_wavevectors": 2, "frequency_cm-1": 21, "speed_km_per_s": 2.9, "lifetime_ps": 39, "percent_of_heat": 3.1}, {"branch": 1, "at": "q = (1/5, 0, 1/5)", "equivalent_wavevectors": 6, "frequency_cm-1": 30, "speed_km_per_s": 2.8, "lifetime_ps": 16, "percent_of_heat": 2.9}], "heat_capacity_weighted_anharmonic_linewidth_percent_of_frequency": 5.7, "cubic_forces_at_classical_thermal_displacements_percent_of_harmonic": 21, "four_phonon_percent_of_heat_carrying_phonons_scattering": 14, "tunnelling_percent_of_conductivity": 28}, "structure": {"cell": {"a": 9.896, "c": 9.472}, "sites": [["Gd", "18f", 0.044, 0.2558, 0.6448], ["W", "3a", 0, 0, 0], ["O", "18f", 0.0339, 0.2242, 0.4013], ["O", "18f", 0.0386, 0.1808, 0.8893]], "relaxed_in": "r²SCAN", "starting_structure": "a calculated one from the Materials Project"}, "ground_state": {"method": "r²SCAN", "program": "dft", "energy_above_hull_meV_per_atom": 0, "magnetic_order": "antiferromagnetic"}, "notes_on_the_results": {"notes": ["The conductivity would be 12% higher without four-phonon scattering, and unchanged in the relaxation-time approximation.", "Our own correction for the longest sound waves, which phono3py's mesh samples poorly, gives 13% of the conductivity.", "Tunnelling isn't calculated again for the mean values without four-phonon scattering, with one isotope of each element and in grains, but is held at 0.63 W/(m K).", "By the fitted force constants, the lowest optical mode at Γ is 85 cm⁻¹, with 95% of its kinetic energy on Gd; and the lowest mode of the waves that double the cell, at q = (0, 1/2, 1), is 60 cm⁻¹, moving the atoms mostly perpendicular to c, with 87% of its kinetic energy on Gd and 13% on O.", "At 600 K its phonons are strongly damped. Heat then also shifts their frequencies, which is left out, and can change the value by a third or more.", "A separate calculation of its harmonic spectrum, by frozen waves, found no imaginary mode at its own wavevectors."]}, "run_times": {"this_property": ["Drawing of randomly displaced supercells: 2 s on 4 vCPUs (Intel Xeon).", "r²SCAN single point, 43 runs (spin-polarised): from 30 s (57 atoms, 4 k-points) to 10 min (95 atoms, 4 k-points) on 4 vCPUs, summing to 99 min.", "r²SCAN single point, 30 runs (spin-polarised): from 12 s (57 atoms, 4 k-points) to 2.2 min (95 atoms, 2×2×2 k-mesh) on 16 vCPUs, summing to 18 min.", "r²SCAN single point, 5 runs (4 k-points, spin-polarised): from 3 s (76 atoms) to 4 s (95 atoms) on one H100 GPU, summing to 18 s.", "PBEsol+U single point, 2 runs (19 atoms, spin-polarised): 20 s (54 k-points) and 63 s (160 k-points) on 4 vCPUs.", "PBEsol+U relaxation (19 atoms, 54 k-points, spin-polarised, 7 steps): 33 s on 4 vCPUs (AMD EPYC 9R45).", "PBEsol+U single point with band energies, 3 runs (19 atoms, 160 k-points, spin-polarised): from 51 s (bands at 37 k-points) to 1.7 min (bands at 63 k-points) on 4 vCPUs, summing to 3.5 min.", "PBEsol+U DFPT permittivity and Born charges with their ground state (19 atoms, 54 k-points, 96-point k-mesh for the field's response in a reduced basis, spin-polarised): 3.1 min on 16 vCPUs (Intel Xeon 6975P-C).", "phono3py and FourPhonon, phonon Boltzmann transport with three-phonon scattering and randomly sampled four-phonon processes, after a fit of force constants to given forces (19 atoms, 375 three-phonon q-points): 3.1 min on 16 vCPUs (Intel Xeon).", "Together these used 13 vCPU-hours and 18 s of an H100."]}}